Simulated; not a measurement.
{"material": "amorphous Al₈₇Mg₁₃ oxide", "nominal_atomic_percent": {"Al": 35.73, "Mg": 5.34, "O": 58.93}, "how_its_cells_were_made": "The learned potential PET-MAD-S 1.6 cooled 6 melts of about 101 atoms (starting temperature 3100 to 3500 K) at 68 to 77 K/ps, with its pressure corrected to DFT's, to 45% of their starting temperature, and then to 300 K in a few ps. VASP, in r²SCAN+rVV10 without spin, then relaxed each glass's atoms and volume at 0 K. Springs kept the hot anions from pairing. So fast a quench leaves more disorder than a real glass has, and the composition may really crystallise or unmix.", "cell": "Number 5 of 6. One cell's values scatter about the glass's.", "atoms_in_the_cell": {"Al": 36, "Mg": 6, "O": 60}, "structure": {"method": "A learned potential's quench, last relaxed in r²SCAN+rVV10 by our DFT code.", "cubic_cell_side_angstrom": 10.324, "positions_angstrom": {"Al": [[0.56, 4.36, 2.65], [5.33, 8.07, 5.19], [3.69, 0.58, 2.25], [8.23, 3.83, 1.69], [5.38, 8.09, 9.89], [8.02, 6.99, 9.39], [2.99, 10.03, 6.25], [5.07, 1.23, 0.03], [5.32, 4.29, 4.27], [8.46, 9.51, 4.1], [2.76, 8.86, 0.37], [0.7, 8.64, 8.26], [1.44, 2.99, 7.82], [4.33, 4.11, 8.72], [7.48, 3.96, 9.02], [3.8, 3.93, 1.61], [7.4, 1.26, 6.36], [6.41, 5.73, 1.46], [8.12, 8.73, 6.97], [9.02, 2.23, 4.07], [8.87, 6.86, 2.22], [4.22, 1.86, 7.33], [6.08, 1.96, 2.58], [3.05, 5.98, 4.75], [0.19, 0.48, 6.03], [1.28, 7.33, 2.31], [7.73, 6.41, 5.04], [9.8, 9.57, 1.17], [1.11, 0.04, 3.46], [5.24, 0.89, 4.93], [2.15, 0.62, 9.26], [9.98, 5.89, 7.76], [4.25, 7.58, 2.44], [2.58, 6.89, 7.13], [8.93, 0.82, 8.7], [7.31, 10.24, 0.9]], "Mg": [[0.15, 7.42, 4.93], [2.4, 2.59, 4.72], [1.03, 2.28, 1.05], [2.92, 6.28, 9.77], [5.59, 6.11, 7.21], [9.92, 3.85, 5.96]], "O": [[3.72, 4.55, 10.32], [4.86, 2.28, 9.02], [6.65, 1.52, 0.91], [2.11, 8.62, 7.09], [6.91, 7.73, 6.08], [4.13, 6.93, 5.86], [8.48, 7.6, 3.86], [3.74, 8.2, 9.4], [0.41, 4.35, 7.64], [2.17, 7.26, 0.85], [8.32, 2.45, 8.7], [9.38, 9.08, 5.74], [7.07, 4.28, 0.44], [5.78, 1.63, 6.6], [0.02, 3.45, 4.05], [1.63, 6.28, 5.7], [4.6, 9.56, 5.6], [0.17, 6.04, 2.9], [8.58, 5.43, 8.81], [9.15, 7.92, 8.25], [0.05, 0.1, 7.81], [2.88, 6.72, 3.19], [8.54, 2.43, 5.75], [7.78, 0.02, 7.58], [5.19, 4.74, 2.48], [3.16, 3.31, 7.58], [4.45, 2.26, 1.59], [7.88, 5.35, 2.61], [2.12, 3.79, 2.12], [6.39, 5.3, 5.22], [3.58, 4.33, 4.67], [2.39, 1.26, 3.18], [3.7, 5.82, 8.05], [5.13, 6.96, 0.98], [8.27, 9.73, 2.28], [7.69, 6.99, 0.79], [7.86, 2.53, 2.82], [3.62, 1.43, 5.63], [3.44, 9.12, 2.04], [0.82, 8.61, 3.43], [0.9, 2.18, 6.31], [8.77, 10.2, 10.18], [6.46, 7.41, 8.7], [5.56, 7.64, 3.55], [9.92, 3.66, 1.35], [5.67, 2.6, 4.17], [6.01, 4.49, 8.21], [1.09, 6.83, 8.36], [7.18, 0.19, 4.91], [5.85, 9.72, 0.05], [3.34, 0.47, 0.3], [10.02, 7.86, 1.27], [0.55, 0.46, 1.73], [3.14, 0.52, 7.86], [9.79, 0.64, 4.2], [1.29, 2.13, 9.4], [9.21, 5.97, 6.02], [5.24, 0.43, 3.11], [1.31, 9.44, 9.77], [1.59, 10.19, 5.22]]}}, "density": {"method": "The volume that VASP's r²SCAN+rVV10 gave after the learned potential's quench.", "known_error": "It was 4% from the measured density (root mean square) in 45 oxide glasses and dense films.", "g_per_cm3": 3.13}, "thermal_conductivity": {"method": "Calculated by the harmonic theory of Allen and Feldman, in r²SCAN+rVV10 without spin, by our plane-wave PAW DFT code. That relaxed the cell's atoms again at its volume, to 0.003 eV/Å, and found its force constants by perturbation theory, at 500 eV and Γ. They were interpolated to 4×4×4 wavevectors, with the long-ranged forces of the Born charges. A mode's diffusivity sums its couplings to the others by the heat flux, and we gave that sum's delta function a Gaussian's standard deviation of 1.5 meV, which is four spacings of the lower half of the modes. The modes have Bose–Einstein statistics, and the structure is frozen at every temperature. Anharmonicity, the long free paths of sound waves, any electrons' heat and a film's interfaces are left out.", "known_error": "It usually reads low, and it failed its check on films. For about 55 bulk oxide glasses at room temperature, it gave a median 0.8 of the measured value, and 0.65 to 1.1 for eight in ten. About a quarter of those were measured as diffusivities, which we multiplied by our own heat capacities. For 19 oxide and nitride films the median was 0.8 too, but that range was 0.5 to 1.6, and it predicted the changes between one laboratory's films no better than assuming none. In–Zn and In–Ga–Zn oxides read 0.45 to 0.75, and no oxide of Hf or Zr could be checked. Other temperatures are nearly unchecked, and the cold values can be much lower still, as Si₃N₄'s was at 100 K.", "at_300_k_w_per_m_k": 1.5, "along_x_y_and_z_at_300_k_w_per_m_k": [1.5, 1.53, 1.46], "by_temperature_w_per_m_k": {"100 K": 0.577, "150 K": 0.914, "200 K": 1.17, "250 K": 1.36, "300 K": 1.5, "400 K": 1.67, "500 K": 1.78, "600 K": 1.84}}, "dielectric_response": {"method": "Perturbation theory in r²SCAN+rVV10 by our DFT code, on a shifted 2×2×2 mesh, with the ions' part from the harmonic modes at Γ. One soft mode can dominate that part in a cell.", "known_error": "These weren't themselves checked against measurements. In 356 oxide cells both constants were a median 2% above those of a method in VASP, whose static constant erred by about 25% against measured oxides. That one was 1.6 to 1.8 times too high for five of nine films with much La or Zr, and only 0.4 to 0.6 of the four highest measured constants, those of Nb₂O₅, SrTa₂O₆, LaLuO₃ and a bismuth borate.", "electronic_dielectric_constant": 2.82, "static_dielectric_constant": 8.83, "mean_born_charges_e": {"Al": 2.72, "Mg": 2.07, "O": -1.84}}, "run_times": ["r²SCAN+rVV10 relaxation, perturbation theory with a field and Allen–Feldman sums in our DFT code (102 atoms): 332 s on 16 vCPUs (AMD EPYC)."]}